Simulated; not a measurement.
{"series": "Mg in place of Ti at the grain boundaries of TiSi2 (C54)", "what_changes": "the boundary", "about": "These values are gathered from the members' own records, and the series may have further members that aren't given here. A pair of members is compared in the methods that have both. The methods disagree on it if two put it in opposite orders, each by more than any stated margin, and it's otherwise too close to tell if one is within that margin. Signs are counted likewise. A percentage is null where the mean size is within the margin. Agreement between methods doesn't show that they're right.", "quantities": [{"quantity": "segregation energy, in eV: the guest's lowest form at the boundary less its lowest in the bulk, so negative where it's bound", "methods_and_checks": ["r²SCAN relaxations, from a learned potential's search, with the other methods as single points on those structures, scaled to their own lattices. They're at 0 K, with one guest in a small periodic cell. A guest is kept to its named sort of site, in the bulk too, though it may prefer another. In our tests on 6 cases in conducting compounds, twice the area moved the lowest segregation energy by 0.03 eV on average (3% of the mean size, and at most 0.05 eV), and the change in the work of separation by 0.02 eV on average (2% of the mean size, and at most 0.03 eV). Harder searches on other potentials found a form over 0.05 eV lower, in the bulk or at the boundary, in 1 of 20 random cases, and on the faces in 1 of 20. The wider cells were of NiAl, RuAl and TiN, the searches were in those, ZrN and TaN, and neither had a silicide or an antisite. Too few measurements could be compared to pass or fail our segregation energies in conducting compounds. Against the only one, a loosely measured free energy in NiAl, r²SCAN bound the guest too strongly, by 438% of the measured size."], "members": [{"member": "(011) twin boundary", "r²SCAN": -0.7, "PBEsol": -0.68, "RPBE": -0.64}, {"member": "(131) twin boundary", "r²SCAN": -0.5, "PBEsol": -0.49, "RPBE": -0.48}, {"member": "(113) twin boundary", "r²SCAN": -1.37, "PBEsol": -1.33, "RPBE": -1.24}], "agreement": {"margin": 0.05, "all methods": {"on_each_member's_sign": {"agree": 3, "disagree": 0}, "on_each_pair's_order": {"agree": 3, "disagree": 0}}, "PBEsol against r²SCAN": {"on_each_member's_sign": {"agree": 3, "disagree": 0}, "on_each_pair's_order": {"agree": 3, "disagree": 0}, "mean_difference": 0.0233, "mean_absolute_difference_as_percent_of_the_mean_size": 2.7, "mean_absolute_difference_in_changes_between_members_as_percent_of_their_mean_size": 3.4}, "RPBE against r²SCAN": {"on_each_member's_sign": {"agree": 3, "disagree": 0}, "on_each_pair's_order": {"agree": 3, "disagree": 0}, "mean_difference": 0.07, "mean_absolute_difference_as_percent_of_the_mean_size": 8.2, "mean_absolute_difference_in_changes_between_members_as_percent_of_their_mean_size": 12.6}}}, {"quantity": "change in the ideal work of separation, in eV for each guest, when the boundary is parted into two free faces, with the guest in its lowest form on or just under either face", "methods_and_checks": ["r²SCAN relaxations, from a learned potential's search, with the other methods as single points on those structures, scaled to their own lattices. They're at 0 K, with one guest in a small periodic cell. A guest is kept to its named sort of site, in the bulk too, though it may prefer another. In our tests on 6 cases in conducting compounds, twice the area moved the lowest segregation energy by 0.03 eV on average (3% of the mean size, and at most 0.05 eV), and the change in the work of separation by 0.02 eV on average (2% of the mean size, and at most 0.03 eV). Harder searches on other potentials found a form over 0.05 eV lower, in the bulk or at the boundary, in 1 of 20 random cases, and on the faces in 1 of 20. The wider cells were of NiAl, RuAl and TiN, the searches were in those, ZrN and TaN, and neither had a silicide or an antisite. Too few measurements could be compared to pass or fail our changes to cohesion in conducting compounds. r²SCAN had the right sign for 0 of 2 guests that mechanical tests find to strengthen NiAl's boundaries, or for 2 of 2 with the guest left where the cut finds it. No other compound was checked."], "members": [{"member": "(011) twin boundary", "note": "Relaxed again without the guest, the host of the lowest form on the faces ends in another form, 0.18 eV below the clean parted cell in r²SCAN. The guest's energies there count from that host. If it takes that form only once the guest has gone, they're too high by as much.", "r²SCAN": -1.94, "PBEsol": -2.01, "RPBE": -1.81}, {"member": "(131) twin boundary", "note": "A form that counts on the faces moves three or more of the host's atoms by over 0.6 Å in this narrow cell, so its energy may depend on the coverage. ", "r²SCAN": -1.8, "PBEsol": -1.83, "RPBE": -1.63}, {"member": "(113) twin boundary", "note": "So its faces are metastable, and the value of a guest that disturbs them is unsure by up to about 0.5 eV. ", "r²SCAN": -1.4, "PBEsol": -1.52, "RPBE": -1.3}], "agreement": {"margin": 0.05, "all methods": {"on_each_member's_sign": {"agree": 3, "disagree": 0}, "on_each_pair's_order": {"agree": 3, "disagree": 0}}, "PBEsol against r²SCAN": {"on_each_member's_sign": {"agree": 3, "disagree": 0}, "on_each_pair's_order": {"agree": 3, "disagree": 0}, "mean_difference": -0.0733, "mean_absolute_difference_as_percent_of_the_mean_size": 4.3, "mean_absolute_difference_in_changes_between_members_as_percent_of_their_mean_size": 16.7}, "RPBE against r²SCAN": {"on_each_member's_sign": {"agree": 3, "disagree": 0}, "on_each_pair's_order": {"agree": 3, "disagree": 0}, "mean_difference": 0.133, "mean_absolute_difference_as_percent_of_the_mean_size": 7.8, "mean_absolute_difference_in_changes_between_members_as_percent_of_their_mean_size": 13.0}}}]}